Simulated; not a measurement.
{"material": "amorphous SiO₂/largely crystalline HfO₂ with an oxide layer of 75% Mg and 25% Ge", "family": "dipole layers between amorphous silica and largely crystalline hafnia", "design": {"dopant": "Ge", "codopant": "Mg", "share": 75}, "added_cations_1e14_per_cm2": {"Ge": 1.81, "Mg": 5.44}, "method": "Learned potentials made this structure. NEP89 quenched the two films, and PET-MAD relaxed them, and then, with every mass set to 25 u, melted the middle of the stack at 5000 K, held it at 3200 K for 4.5 ps, cooled it to 1400 K in 9 ps and then to 100 K, and relaxed it. r²SCAN at 500 eV (PAW, Γ point, dipole correction) then relaxed it for up to 12 steps, towards 0.12 eV/Å. Atoms tagged 0 stayed where the potentials put them, and those tagged 2 moved as one body. The undoped stacks' and crystalline oxides' values were calculated beforehand in the DFT code, with the same PAW files. A threshold shift is the vacuum step of a blank, which is the same stack with a layer of HfO₂, less this stack's.", "check_against_measurements": "This method missed its check: for six elements, differences between mean shifts were 0.32 V off, where 0.25 was allowed and predicting no change gives 0.44. That supports a large change's direction, and not its size. The other quantities are unchecked. No measured shift was compared for Ge.", "limits": "There is no silicon channel, gate metal or fixed charge, and the layer was put at the interface by hand. The potentials have no explicit long-range electrostatics. PET-MAD's energies favour large dipoles more than r²SCAN's do, so it probably exaggerates differences between layers. The slab's free faces can set its gap. The melt's height is fixed by an assumed volume for each oxide, which the added thickness mostly repeats.", "note": "This is one small glass. Its step scatters from glass to glass by 0.6 to 1.2 V, depending on the layer, so only the mean of many is a prediction. A state's shares are as the DFT code divides it among the atoms, and another division would give other shares.", "zero_of_the_shifts": "The blank only adds HfO₂ to HfO₂, which should shift nothing, yet its vacuum step lies 0.26 ± 0.05 V from that of the stack with no layer, for an unknown cause. So the zero of these shifts is unsure by about that much, and those from the blank were mostly more negative than the measured ones.", "threshold_shift_of_all_cells_V": {"mean": -0.305, "standard_error": 0.086, "cells": 127, "mean_from_the_stack_with_no_layer": -0.042}, "r2SCAN": {"vacuum_step_hafnia_less_silica_eV": -0.118, "slab_gap_eV": 3.968, "highest_filled_state_shares": {"O": 0.95, "Si": 0.0, "Hf": 0.05, "Mg": 0.0, "Ge": 0.0}, "lowest_empty_state_shares": {"O": 0.64, "Si": 0.24, "Hf": 0.01, "Mg": 0.05, "Ge": 0.06}, "threshold_shift_V": -1.251, "largest_force_left_eV_per_angstrom": 0.068, "dopants": {"Ge": {"effective_coordination_number": 3.97, "oxygen_bond_angstrom": 1.759, "share_of_its_oxygens_on_Si": 0.5, "share_of_its_oxygens_on_Hf": 0.5}, "Mg": {"effective_coordination_number": 4.33, "oxygen_bond_angstrom": 2.036, "share_of_its_oxygens_on_Si": 0.68, "share_of_its_oxygens_on_Hf": 0.37}}, "Si_O_Si_bridges": 40, "oxygens_on_one_Si": 15, "O_O_bonds": 0}, "structure_from_the_learned_potentials": {"cell_angstrom": [10.5, 10.5, 28.0], "elements": "O O Si O O O O Si Si O O Si O O O Si O O Si Si Si O O Si O O O Si O O Si Si O O O O O Si Si O O O Si Si O O Si O O Si O O O O O O O O O Si O Si Si O O O O Si Si O O Si Hf O O O Hf Hf O O O Hf O Hf O Hf Hf O O Hf Hf O O O O Hf O O O O Hf Hf O Hf Hf O O O O O O O O O Hf Hf Hf Hf O O O O O Hf O O Hf O O O O Hf O O O Hf Hf O O O Hf O O O O O O Mg Mg Mg O Ge O O O Mg O O Ge O Mg Mg", "tags": "100010111010110001101101111100110011101101010001000101011110010100001000112212121111212222222122211212122112112211121222122111111112122211221221111111111111111111", "positions_angstrom": [[9.669, 2.952, 10.044], [0.514, 7.755, 7.873], [7.578, 5.099, 5.911], [5.448, 2.96, 7.266], [1.862, 9.224, 15.344], [6.96, 9.418, 5.694], [2.466, 9.864, 13.062], [10.067, 4.458, 10.615], [2.689, 0.528, 9.345], [1.35, 4.02, 5.327], [4.858, 8.849, 12.121], [0.034, 3.964, 6.311], [1.284, 1.31, 9.592], [9.968, 10.266, 13.796], [3.249, 5.728, 5.557], [6.077, 6.374, 8.165], [7.47, 6.648, 5.338], [9.874, 5.73, 9.577], [10.19, 1.409, 9.833], [3.808, 7.034, 6.321], [9.837, 0.792, 12.573], [9.04, 4.855, 11.781], [5.039, 7.69, 5.493], [8.51, 2.685, 14.332], [3.69, 5.085, 11.464], [9.669, 0.395, 11.004], [7.004, 1.786, 10.347], [5.086, 4.874, 10.624], [6.71, 7.757, 7.598], [0.316, 5.029, 7.503], [6.846, 0.425, 9.64], [3.425, 9.471, 11.789], [4.504, 6.445, 7.695], [2.979, 3.756, 7.398], [8.641, 1.871, 12.865], [3.458, 0.207, 10.736], [1.128, 4.215, 11.051], [4.164, 3.02, 8.222], [2.229, 4.808, 12.096], [2.096, 1.431, 14.956], [4.05, 3.232, 5.074], [1.705, 6.476, 9.662], [5.555, 2.891, 5.659], [2.813, 10.382, 14.644], [9.461, 0.794, 8.505], [3.743, 1.508, 8.631], [9.966, 0.881, 6.976], [6.742, 9.535, 10.412], [0.534, 10.145, 6.663], [2.902, 4.169, 5.807], [2.411, 9.718, 8.403], [5.857, 6.066, 9.748], [6.595, 4.036, 5.147], [6.132, 4.469, 11.758], [0.008, 2.388, 6.699], [6.976, 10.068, 13.042], [4.365, 10.453, 14.779], [2.645, 8.347, 10.97], [0.102, 7.974, 11.591], [0.559, 6.25, 8.514], [9.084, 4.483, 5.746], [6.5, 8.956, 12.034], [1.488, 8.949, 7.317], [4.626, 3.764, 9.552], [8.576, 0.774, 6.166], [6.12, 1.372, 5.484], [6.996, 5.216, 7.447], [7.029, 0.372, 6.42], [1.472, 7.286, 11.097], [2.605, 8.134, 6.431], [6.599, 0.377, 8.045], [6.583, 7.89, 5.974], [1.776, 2.04, 17.544], [8.362, 0.292, 17.466], [6.569, 5.541, 22.917], [1.65, 0.293, 21.111], [4.45, 3.762, 18.738], [2.761, 9.04, 21.393], [8.341, 3.801, 17.253], [9.427, 3.791, 20.913], [0.723, 1.682, 12.479], [1.804, 5.504, 17.678], [0.652, 7.19, 17.212], [9.682, 3.8, 18.759], [4.127, 2.043, 22.882], [1.834, 8.949, 17.452], [0.174, 0.29, 22.499], [4.18, 0.294, 20.917], [9.375, 2.042, 22.873], [2.764, 2.043, 21.402], [8.011, 5.54, 21.39], [9.374, 5.546, 22.869], [6.57, 9.036, 22.918], [3.018, 2.046, 19.222], [1.318, 2.041, 22.926], [5.426, 0.287, 22.502], [4.177, 3.79, 20.918], [3.029, 9.016, 19.21], [8.519, 7.22, 17.097], [6.896, 3.788, 21.111], [4.472, 7.304, 18.795], [5.424, 7.288, 22.496], [7.068, 6.187, 15.206], [5.425, 3.789, 22.503], [8.013, 2.04, 21.395], [8.268, 5.59, 19.148], [5.545, 5.496, 18.942], [1.647, 3.791, 21.112], [5.864, 3.761, 17.145], [7.673, 9.14, 15.594], [9.424, 7.29, 20.906], [6.897, 0.289, 21.108], [3.038, 5.511, 19.272], [7.16, 7.461, 12.265], [7.08, 2.085, 17.539], [0.172, 3.791, 22.501], [7.008, 9.104, 17.69], [2.761, 5.542, 21.396], [1.317, 5.543, 22.92], [9.429, 0.294, 20.911], [5.532, 9.118, 19.098], [4.175, 7.288, 20.912], [6.57, 2.037, 22.922], [4.41, 0.308, 18.761], [8.291, 2.106, 19.236], [0.412, 0.375, 17.045], [9.782, 0.3, 18.837], [5.569, 2.027, 18.969], [3.065, 3.777, 17.267], [5.89, 0.286, 17.149], [0.342, 9.039, 18.909], [0.172, 7.29, 22.493], [8.314, 8.932, 19.246], [1.644, 7.291, 21.101], [4.127, 9.038, 22.868], [8.011, 9.039, 21.388], [6.981, 5.485, 17.445], [7.803, 1.621, 15.364], [6.895, 7.29, 21.1], [1.319, 9.037, 22.918], [9.746, 7.255, 18.768], [9.376, 9.041, 22.863], [4.125, 5.543, 22.873], [0.357, 2.036, 19.022], [0.338, 5.53, 19.111], [10.123, 2.843, 14.755], [9.529, 7.375, 14.145], [9.283, 0.158, 15.69], [7.598, 3.174, 11.708], [6.279, 0.006, 14.794], [0.62, 3.823, 17.249], [1.173, 2.531, 13.927], [2.98, 0.294, 17.34], [7.602, 3.876, 13.89], [3.121, 7.228, 17.303], [0.58, 8.614, 13.708], [5.982, 7.359, 17.376], [2.181, 3.897, 13.461], [8.244, 7.474, 15.306], [1.73, 6.319, 12.422], [6.764, 5.524, 13.336], [9.064, 6.907, 12.166]]}, "structure_after_r2SCAN": {"cell_angstrom": [10.5, 10.5, 28.0], "elements": "O O Si O O O O Si Si O O Si O O O Si O O Si Si Si O O Si O O O Si O O Si Si O O O O O Si Si O O O Si Si O O Si O O Si O O O O O O O O O Si O Si Si O O O O Si Si O O Si Hf O O O Hf Hf O O O Hf O Hf O Hf Hf O O Hf Hf O O O O Hf O O O O Hf Hf O Hf Hf O O O O O O O O O Hf Hf Hf Hf O O O O O Hf O O Hf O O O O Hf O O O Hf Hf O O O Hf O O O O O O Mg Mg Mg O Ge O O O Mg O O Ge O Mg Mg", "tags": "100010111010110001101101111100110011101101010001000101011110010100001000112212121111212222222122211212122112112211121222122111111112122211221221111111111111111111", "positions_angstrom": [[9.766, 3.0, 10.083], [0.514, 7.755, 7.873], [7.578, 5.099, 5.911], [5.448, 2.96, 7.266], [2.318, 9.11, 15.161], [6.96, 9.418, 5.694], [2.802, 9.729, 12.915], [10.157, 4.488, 10.723], [2.703, 0.53, 9.318], [1.35, 4.02, 5.327], [5.238, 8.932, 11.921], [0.034, 3.964, 6.311], [1.337, 1.39, 9.463], [10.404, 10.172, 13.637], [3.249, 5.728, 5.557], [6.077, 6.374, 8.165], [7.47, 6.648, 5.338], [9.957, 5.759, 9.654], [10.264, 1.466, 9.791], [3.808, 7.034, 6.321], [10.217, 0.726, 12.46], [9.273, 5.047, 11.937], [5.039, 7.69, 5.493], [8.85, 2.551, 14.228], [3.879, 5.065, 11.493], [9.92, 0.352, 10.916], [7.085, 1.671, 10.326], [5.235, 4.818, 10.611], [6.71, 7.757, 7.598], [0.316, 5.029, 7.503], [7.077, 0.338, 9.566], [3.747, 9.385, 11.624], [4.504, 6.445, 7.695], [2.979, 3.756, 7.398], [9.018, 1.791, 12.752], [3.516, 0.158, 10.656], [1.242, 4.247, 11.089], [4.164, 3.02, 8.222], [2.397, 4.838, 12.084], [2.474, 1.366, 14.786], [4.05, 3.232, 5.074], [1.852, 6.418, 9.509], [5.555, 2.891, 5.659], [3.206, 10.319, 14.472], [9.461, 0.794, 8.505], [3.743, 1.508, 8.631], [9.966, 0.881, 6.976], [7.174, 9.431, 10.275], [0.534, 10.145, 6.663], [2.902, 4.169, 5.807], [2.411, 9.718, 8.403], [5.91, 6.063, 9.745], [6.595, 4.036, 5.147], [6.366, 4.328, 11.623], [0.008, 2.388, 6.699], [7.305, 10.17, 12.87], [4.757, 10.46, 14.499], [3.136, 8.146, 10.811], [0.507, 8.129, 11.327], [0.559, 6.25, 8.514], [9.084, 4.483, 5.746], [6.877, 8.987, 11.915], [1.488, 8.949, 7.317], [4.66, 3.758, 9.538], [8.576, 0.774, 6.166], [6.12, 1.372, 5.484], [6.996, 5.216, 7.447], [7.029, 0.372, 6.42], [1.802, 7.287, 10.914], [2.605, 8.134, 6.431], [6.599, 0.377, 8.045], [6.583, 7.89, 5.974], [2.318, 1.843, 17.289], [8.86, 0.048, 17.269], [7.174, 5.322, 22.644], [2.255, 0.074, 20.838], [5.02, 3.543, 18.474], [3.366, 8.821, 21.119], [8.898, 3.571, 16.977], [10.032, 3.572, 20.639], [1.09, 1.634, 12.359], [2.372, 5.283, 17.418], [1.216, 6.963, 16.944], [10.262, 3.596, 18.485], [4.732, 1.824, 22.608], [2.422, 8.686, 17.213], [0.78, 0.07, 22.225], [4.785, 0.074, 20.644], [9.98, 1.823, 22.599], [3.369, 1.823, 21.128], [8.616, 5.321, 21.116], [9.979, 5.326, 22.595], [7.175, 8.817, 22.644], [3.614, 1.824, 18.944], [1.923, 1.822, 22.652], [6.03, 0.068, 22.228], [4.782, 3.571, 20.644], [3.621, 8.795, 18.936], [9.08, 7.126, 16.848], [7.501, 3.569, 20.837], [5.059, 7.072, 18.526], [6.029, 7.069, 22.222], [7.747, 5.939, 14.934], [6.03, 3.57, 22.229], [8.618, 1.821, 21.121], [8.866, 5.386, 18.842], [6.142, 5.277, 18.679], [2.252, 3.572, 20.838], [6.422, 3.541, 16.9], [8.111, 8.963, 15.326], [10.03, 7.07, 20.632], [7.502, 0.07, 20.834], [3.638, 5.305, 18.991], [7.564, 7.53, 12.169], [7.627, 1.865, 17.325], [0.777, 3.571, 22.227], [7.568, 8.867, 17.457], [3.366, 5.323, 21.122], [1.922, 5.324, 22.646], [10.034, 0.075, 20.637], [6.107, 8.895, 18.839], [4.78, 7.069, 20.638], [7.175, 1.818, 22.648], [4.958, 0.088, 18.482], [8.893, 1.899, 18.966], [0.866, 0.313, 16.766], [10.35, 0.124, 18.571], [6.142, 1.794, 18.726], [3.63, 3.568, 17.008], [6.392, 0.055, 16.865], [0.922, 8.859, 18.604], [0.777, 7.071, 22.219], [8.898, 8.691, 18.995], [2.249, 7.072, 20.827], [4.732, 8.819, 22.594], [8.616, 8.82, 21.114], [7.551, 5.255, 17.173], [8.258, 1.408, 15.229], [7.5, 7.071, 20.826], [1.924, 8.818, 22.644], [10.325, 7.057, 18.506], [9.981, 8.822, 22.589], [4.73, 5.324, 22.599], [0.953, 1.855, 18.8], [0.929, 5.315, 18.846], [10.435, 2.858, 14.594], [10.058, 7.355, 13.922], [9.739, -0.03, 15.498], [7.34, 2.653, 11.944], [6.667, -0.119, 14.716], [1.175, 3.614, 16.962], [1.486, 2.487, 13.826], [3.493, 0.073, 17.066], [7.702, 3.539, 13.78], [3.695, 7.017, 17.027], [1.096, 8.547, 13.526], [6.536, 7.125, 17.085], [2.398, 3.93, 13.441], [8.772, 7.334, 15.071], [1.927, 6.38, 12.317], [7.482, 5.334, 13.014], [9.472, 7.102, 11.984]]}, "run_times": ["melt and quench of 2 cells with the learned potential PET-MAD, 64 runs (162 atoms): 1,965 to 5,062 s each on 4 vCPUs (AMD EPYC, Intel Xeon).", "r²SCAN relaxation, 128 runs (162 atoms): 95 to 1,274 s each on 16 vCPUs (AMD EPYC, Intel Xeon).", "HSE06 single point, 3 runs (162 atoms): 422 to 584 s each on 16 vCPUs (AMD EPYC)."]}